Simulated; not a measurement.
{"formula": "BaRhPt2In4", "space_group": "R-3m", "property": "relaxed structure and formation energy", "method": {"name": "r²SCAN", "program": "our DFT code", "known_error": "On alloys and other crystals with few anions or none in our tests, it missed measured formation enthalpies by 0.05 eV per atom and volumes by 1.5% on average. Its competing phases and elements may have used any of our builds. Put on one zero, their energies agreed within 0.13 meV per atom in nine of ten, but about one magnetic run in fifty ended in another state."}, "notes": ["A learned potential took the relaxation's first steps, and DFT finished it. No distortion of lower symmetry was looked for, except any that an order of spins or orbitals brings, so the crystal may be unstable against one.", "The values with spin–orbit coupling rest on a further run, with no atom moved. All the others leave it out. In our tests on six compounds, our DFT code and VASP differed by 0.01 eV per atom on average in the coupling's effect on the formation energy.", "The hull is built from a list of measured and predicted phases of these elements, in the same method. Most of those were relaxed by a learned potential and then loosely by DFT, which in a few left the potential's cell as it was.", "In our tests the cohesive energies of 22 transition metals missed by 0.4 eV per atom on average, and a compound carries its elements' errors in proportion.", "The states at the Fermi level are averaged over about 0.1 eV.", "A label such as In1 counts that element's sites, in the structure's order.", "The formation energy is relative to bcc Ba, fcc Rh, fcc Pt and tetragonal In.", "Our list of phases has no other structure of this formula, so none was compared."], "values": {"formation_energy_eV_per_atom": -0.613, "energy_above_hull_meV_per_atom": 91, "cohesive_energy_eV_per_atom": 4.17, "band_gap_eV": 0.0, "states_at_fermi_level_per_eV_per_atom": 0.48, "unenhanced_sommerfeld_coefficient_mJ_per_K2_per_mol_of_atoms": 1.13, "density_g_per_cm3": 9.78, "volume_Å3_per_atom": 23.12, "magnetic_order": "none", "formation_energy_with_spin_orbit_eV_per_atom": -0.595, "band_gap_with_spin_orbit_eV": 0.0, "states_at_fermi_level_with_spin_orbit_per_eV_per_atom": 0.51, "dimensions_of_bonding": 3, "is_polar": false, "nearest_neighbours_Å": {"Pt–In": 2.76, "Rh–In": 2.8, "Ba–In": 3.52}, "neighbours": {"Ba": "6 In at 3.52 Å [octahedron, angles 81 to 99°]", "Rh": "8 In (6 at 2.80 and 2 at 2.83 Å) and 6 Pt at 3.20 Å", "Pt": "7 In (3 at 2.76, 3 at 2.80 and 1 at 2.81 Å) and 3 Rh at 3.20 Å", "In1": "4 Pt (3 at 2.76 and 1 at 2.81 Å), 3 Rh at 2.80 Å and 6 In (3 at 3.22 and 3 at 3.26 Å)", "In2": "3 Pt at 2.80 Å, 1 Rh at 2.83 Å, 3 In at 3.22 Å and 3 Ba at 3.52 Å"}, "lowest_mixture_of_other_formulas": [{"formula": "Ba4Pt9In13", "space_group": "P-6m2", "share_of_atoms": 0.65, "formation_energy_eV_per_atom": -0.765, "structure_is_by_analogy": true}, {"formula": "RhIn", "space_group": "Pm-3m", "share_of_atoms": 0.25, "formation_energy_eV_per_atom": -0.515, "structure_is_from": "the Materials Project"}, {"formula": "BaPtIn2", "space_group": "Cmcm", "share_of_atoms": 0.1, "formation_energy_eV_per_atom": -0.779, "structure_is_from": "the Materials Project"}], "energy_above_that_mixture_meV_per_atom": 91}, "structure": {"cell": {"a": 4.543, "c": 31.036}, "sites": [["Ba", "3a", 0, 0, 0], ["Rh", "3b", 0, 0, 0.5], ["Pt", "6c", 0, 0, 0.226], ["In", "6c", 0, 0, 0.1354], ["In", "6c", 0, 0, 0.4088]], "relaxed_in": "r²SCAN", "before_relaxation": {"source": "a calculated one from the Alexandria database", "space_group": "R-3m", "cell": {"a": 4.593, "c": 30.851}, "sites": [["Ba", "3a", 0, 0, 0], ["Rh", "3b", 0, 0, 0.5], ["Pt", "6c", 0, 0, 0.2284], ["In", "6c", 0, 0, 0.1352], ["In", "6c", 0, 0, 0.4079]]}}, "notes_on_the_results": {"notes": ["No lower state came from starting with parallel or opposed spins."]}, "run_times": {"relaxation_and_ground_state": ["The learned potential PET-MAD, first guess at the structure, which DFT may not use (8 atoms): 13 s on 4 vCPUs (Intel Xeon).", "Our DFT code, r²SCAN single point, 7 runs (8 atoms): from 6 s (242 k-points, light settings) to 24 s (242 k-points, spin-polarised, light settings) on 4 vCPUs, summing to 77 s.", "Our DFT code, r²SCAN single point, 3 runs (16 atoms, spin-polarised, light settings): from 10 s (121 k-points) to 26 s (128 k-points) on 16 vCPUs, summing to 51 s.", "Our DFT code, r²SCAN relaxation (8 atoms, 256 k-points, 6 steps): 13 s on 16 vCPUs (AMD EPYC).", "Our DFT code, r²SCAN single point with band energies (8 atoms, 338 k-points, bands at 156 k-points): 7 s on 16 vCPUs (AMD EPYC).", "Our DFT code, r²SCAN single point with density of states (8 atoms, 100 k-points, 800-point k-mesh for the density of states): 22 s on 4 vCPUs (Intel Xeon).", "Our DFT code, r²SCAN+SOC single point with density of states (8 atoms, 100 k-points, 800-point k-mesh for the density of states): 44 s on 16 vCPUs (AMD EPYC).", "Together these used 38 vCPU-minutes."]}}